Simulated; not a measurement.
{"material": "A free film of polar orthorhombic (Pca2₁) ZrO2 with (111) faces, 8 layers of cations thick, at its crystal's own lattice, with 4 × (H2O taken up) on each face of the cell", "series": ["A free film of polar orthorhombic (Pca2₁) ZrO2 with (111) faces, 8 layers of cations thick, at its crystal's own lattice, with both faces ended alike. What changes is the ending.", "A free film of polar orthorhombic (Pca2₁) ZrO2 with (111) faces, at its crystal's own lattice, with 4 × (H2O taken up) on each face of the cell. What changes is the thickness.", "A free film of polar orthorhombic (Pca2₁) ZrO2 with (111) faces, 8 layers of cations thick, at its crystal's own lattice, with 4 × (H2O taken up) on each face of the cell. What changes is what cancels the polarisation's bound charge.", "A free film of a compound in the phase polar orthorhombic (Pca2₁) with (111) faces, 8 layers of cations thick, at its crystal's own lattice, with 4 × (H2O taken up) on each face of the cell. What changes is the compound.", "A free film of ZrO2 with faces that come from the fluorite cube's {111}, 8 layers of cations thick, at its crystal's own lattice, with 4 × (H2O taken up) on each face of the cell. What changes is the phase and its face."], "method": "Plane-wave PAW DFT in VASP 6.6.1, with static nuclei and a 600 eV cutoff, on a neutral periodic film of Zr32O72H16 with 14 Å of vacuum and a dipole correction. It was cut from the crystal's r²SCAN+rVV10 structure (indexed on a cell of 5.273, 5.062 and 5.085 Å at 90.0°, 90.0° and 90.0°), with a face of 7.175 × 7.310 Å at 60.8°. Energies are on a 1×2 k-mesh that is shifted off Γ. Levels are on a 2×2 one with Γ, which can miss a band's edge, and so are HSE06's energies, as differences from r²SCAN+rVV10's. One-shot HSE06 is HSE06's energy and levels on r²SCAN+rVV10's orbitals, without self-consistency. There is no vibrational energy, substrate or electrode. The learned potential PET-MAD, with an electrostatic term of ours, relaxed 1554 arrangements of a face on 1 cut of the crystal, with the inside held, and then 48 whole films. It also relaxed 2 starts made from the forms that like films take at another thickness or strain, in a smaller cell or in a like compound. With steps from PET-MAD, r²SCAN+rVV10 relaxed 3 structures, and this is the lowest that keeps the phase. The others ended +0.00 and +0.00 eV from it. No larger cell was searched, and no other phase unless this film or a like one fell into it. Every atom was free, with no symmetry. The other functionals' values are single points on that structure and on its crystal's. By our own marks, a film keeps its phase if at most a twentieth of its middle layers' bonds break, as few are new, and as vectors they lie within 0.35 Å of the crystal's on average. A bond that moves by over 1.2 Å counts as broken.", "known_errors": ["r²SCAN+rVV10's adsorption energies of water, with no vibrations, against 10 heats measured on oxides' powders: 39% off on average (our mark is 25%), and 10 are too large in size; the changes between them are 59% off (mark 50%), and 26 of 33 go the right way. This missed our marks.", "r²SCAN+rVV10's adsorption energies of water and ammonia, with no vibrations, against 6 from thermal desorption off single faces of TiO2 and MgO: 24% off on average (our mark is 25%), and 5 are too large in size; the changes between them are 40% off (mark 50%), and 6 of 6 go the right way. This met our marks.", "r²SCAN+rVV10's surface energies with water, against 7 measured on powders: 62% off on average (our mark is 25%), and 0 are too large in size; the changes between them are 92% off (mark 50%), and 13 of 17 go the right way. This missed our marks.", "The crystals' ionisation energies in HSE06, one-shot or self-consistent, against 9 from photoemission on oxides and GaN: 7% off on average (our mark is 10%), and 3 are too large in size; the changes between them are 71% off (mark 50%), and 24 of 27 go the right way. This missed our marks.", "A search with twice the effort, from another seed, found a lower form, by over 0.02 J/m², in 3 of 34 films with an ending or moved ions that keep their phase. The largest gain was 0.09 J/m², or 8% of their mean surface energy.", "The records give the forms so found, but a film with no such start may have missed as much.", "With hydrogen on the faces, the levels depend on which of several nearly tied arrangements is lowest. In 33 of our first 94 watered films with several forms, those within 0.1 eV of each other differed by over 0.5 eV in the vacuum's step, and by up to 1.9 eV, or 30% of an ionisation energy.", "In PBEsol, Quantum ESPRESSO's energies for each area differ from VASP's by 1.1% on average, in 82 of our bare films.", "On average over the 319 of our bare ZrO2 films that had both, one-shot HSE06 differs from self-consistent HSE06 by 0.2% in the energy for each area, +0.05 eV (+0.6%) in the ionisation energy and +0.12 eV (+2.4%) in the gap."], "doubts": ["Some of these results are doubtful; see the notes after them."], "thickness_at_the_crystal's_density_nm": 2.37, "r²SCAN+rVV10_phase": "Of the 137 bonds that its middle has as cut, it has broken 0, and it has made 0 new. As vectors they lie 0.13 Å from the crystal's. The coordination there is 6.5. So it keeps its phase.", "energies": {"about": "The film's energy over that of its crystal and the gases, for the area of its two faces, so it's their mean. The cell takes up 8 H2O, as free molecules at 0 K.", "excess_energy_J_per_m2": {"r²SCAN+rVV10": -0.09, "r²SCAN": -0.136, "PBEsol": -0.193, "LDA": -0.506, "one-shot HSE06": -0.028}, "the_compound's_usual_phase": "monoclinic (P2₁/c)", "the_film's_energy_over_that_phase's_crystal_and_the_gases_meV_per_cation": {"r²SCAN+rVV10": 18.7, "r²SCAN": 25.8, "PBEsol": 17.8, "LDA": -50.3, "one-shot HSE06": 57.3}, "its_own_crystal's_part_of_that_meV_per_cation": {"r²SCAN+rVV10": 34.8, "r²SCAN": 50.0, "PBEsol": 52.3, "LDA": 40.1, "one-shot HSE06": 62.4}, "coverage": "8.74 × (H2O taken up) per nm²", "energy_of_the_change_from_the_bare_film_eV": {"for": "each (H2O taken up)", "r²SCAN+rVV10": -1.264, "r²SCAN": -1.119, "PBEsol": -1.122, "LDA": -1.523, "one-shot HSE06": -0.963, "methods_agree_on_the_sign": "yes"}}, "r²SCAN+rVV10_stress": {"about": "The film's stress beyond its crystal's, as the mean of its two faces. It's positive where a face would shrink, and x is along the cell's first axis.", "excess_stress_N_per_m": {"xx": -2.35, "yy": -0.55, "xy": -0.47}}, "r²SCAN+rVV10_polarisation": {"the_crystal's_bound_charge_by_formal_charges": "0.91 e on each face of the cell (32 μC/cm²), positive on the bottom", "cations'_mean_shift_against_the_anions_along_x_y_and_the_normal_A": {"in_the_crystal": [0.205, -0.115, -0.169], "in_the_film's_middle": [0.192, -0.088, -0.057]}, "about_that_shift": "The film's is the crystal's, plus the mean change in each middle cation's offset from the centre of the 8 anions that are its nearest in the unstrained crystal.", "that_shift_in_the_middle_along_the_crystal's_as_percent_of_it": 71}, "levels_eV": {"the_top's_vacuum_over_the_bottom's": {"r²SCAN+rVV10": 4.23, "r²SCAN": 4.23, "PBEsol": 3.93, "LDA": 3.99}, "about_the_edges": "Against the vacuum beside each face. The film's own edges are its last filled and first empty levels, wherever in the film they lie. The crystal's edges are those of the bulk, placed by the mean potential at the middle layers' cations, so they leave out surface states and confinement.", "the_film's_own_edges": {"r²SCAN+rVV10": {"top": {"ionisation_energy": 7.68, "electron_affinity": 5.49}, "bottom": {"ionisation_energy": 3.46, "electron_affinity": 1.27}, "gap": 2.18}, "one-shot HSE06": {"top": {"ionisation_energy": 8.46, "electron_affinity": 5.05}, "bottom": {"ionisation_energy": 4.24, "electron_affinity": 0.83}, "gap": 3.41}}, "the_crystal's_edges": {"r²SCAN+rVV10": {"top": {"ionisation_energy": 8.84, "electron_affinity": 4.46}, "bottom": {"ionisation_energy": 4.62, "electron_affinity": 0.24}, "gap": 4.39}, "one-shot HSE06": {"top": {"ionisation_energy": 9.59, "electron_affinity": 3.98}, "bottom": {"ionisation_energy": 5.37, "electron_affinity": -0.24}, "gap": 5.6}}, "change_in_the_crystal's_ionisation_energy_from_the_bare_film_as_the_faces'_mean": {"r²SCAN+rVV10": -0.69, "one-shot HSE06": -0.68, "methods_agree_on_the_sign": "yes"}}, "r²SCAN+rVV10_structure": {"about": "Coordinations are Hoppe's effective ones, with their weighted bond lengths. An anion's charge is Bader's, with its hydrogens'. A face's anions are those down to 1.2 Å under its outer layer of cations.", "space_group_within_0.05_A": "P1", "its_cut_leaves_two_like_faces": false, "the_crystal": {"coordination": 6.8, "bond_A": 2.148, "bader_charge_e": 2.68, "anions": ["4 O on 3 cations at 2.12 Å, -1.33 e", "4 O on 4 cations at 2.19 Å, -1.35 e"]}, "layers_of_cations_from_the_top": {"coordination": [6.7, 6.6, 6.5, 6.5, 6.5, 6.5, 6.4, 6.4], "bond_A": [2.144, 2.139, 2.138, 2.138, 2.138, 2.137, 2.136, 2.133], "bader_charge_e": [2.69, 2.68, 2.68, 2.68, 2.68, 2.68, 2.68, 2.68]}, "spacings_between_them_A": [2.97, 2.983, 2.985, 2.985, 2.985, 2.986, 2.996], "their_changes_from_the_crystal's_percent": [0.1, 0.6, 0.7, 0.6, 0.6, 0.7, 1.0], "each_face's_anions_and_any_foreign_ones_inside": {"top": ["4 O on 3 cations at 2.11 Å, -1.32 e", "2 O on 4 cations at 2.19 Å, -1.35 e", "2 OH on 1 cation at 2.10 Å, -0.68 e", "2 OH on 2 cations at 2.15 Å, -0.69 e", "1 OH2 on 0 cations, +0.01 e", "1 OH2 on 1 cation at 2.30 Å, +0.00 e"], "bottom": ["4 O on 3 cations at 2.12 Å, -1.32 e", "2 O on 4 cations at 2.21 Å, -1.35 e", "2 OH on 1 cation at 2.14 Å, -0.71 e", "1 OH on 2 cations at 2.22 Å, -0.71 e", "1 OH on 3 cations at 2.31 Å, -0.72 e", "2 OH2 on 1 cation at 2.40 Å, -0.02 e"]}, "cell_A": [[7.175, 0.0, 0.0], [3.572, 6.378, 0.0], [0.0, 0.0, 41.4]], "fractional_positions": {"O": "0.1438 0.6352 0.8310; 0.0254 0.9896 0.8051; 0.4859 0.3940 0.7941; 0.8826 0.5459 0.7931; 0.2803 0.1886 0.7755; 0.7489 0.9125 0.7685; 0.3379 0.8011 0.7596; 0.8206 0.2601 0.7549; 0.1562 0.5905 0.7471; 0.6906 0.6277 0.7300; 0.1552 0.1248 0.7221; 0.5272 0.2083 0.7213; 0.9490 0.8984 0.7024; 0.4259 0.5785 0.6935; 0.0054 0.4846 0.6905; 0.4902 0.9339 0.6883; 0.8267 0.2767 0.6726; 0.3504 0.2973 0.6578; 0.8073 0.8156 0.6511; 0.2002 0.8931 0.6491; 0.6120 0.5841 0.6289; 0.0822 0.2678 0.6211; 0.1525 0.6201 0.6186; 0.6638 0.1727 0.6184; 0.4844 0.9637 0.6009; 0.0097 0.9796 0.5860; 0.4630 0.4997 0.5786; 0.8635 0.5794 0.5770; 0.2707 0.2686 0.5569; 0.7408 0.9537 0.5492; 0.3230 0.8574 0.5465; 0.8118 0.3057 0.5465; 0.1442 0.6488 0.5284; 0.6690 0.6647 0.5139; 0.1221 0.1844 0.5065; 0.5229 0.2641 0.5049; 0.9296 0.9539 0.4849; 0.4003 0.6387 0.4771; 0.4712 0.9906 0.4744; 0.9820 0.5425 0.4743; 0.8033 0.3337 0.4563; 0.3282 0.3499 0.4419; 0.7816 0.8697 0.4344; 0.1819 0.9494 0.4328; 0.5886 0.6390 0.4127; 0.0607 0.3223 0.4049; 0.1308 0.6757 0.4023; 0.6412 0.2276 0.4023; 0.4632 0.0187 0.3839; 0.9871 0.0347 0.3695; 0.4417 0.5558 0.3623; 0.8413 0.6340 0.3610; 0.2490 0.3253 0.3407; 0.7203 0.0057 0.3326; 0.7916 0.3599 0.3303; 0.2974 0.9156 0.3298; 0.1222 0.7040 0.3129; 0.6450 0.7202 0.2979; 0.1012 0.2432 0.2904; 0.5053 0.3195 0.2893; 0.9074 0.0031 0.2673; 0.3697 0.7071 0.2599; 0.9575 0.6056 0.2581; 0.4497 0.0451 0.2580; 0.7779 0.3961 0.2423; 0.3047 0.4053 0.2290; 0.7628 0.9241 0.2164; 0.1375 0.0248 0.2138; 0.5778 0.6923 0.1958; 0.0058 0.4208 0.1889; 0.6151 0.3197 0.1877; 0.1534 0.6811 0.1846", "H": "0.0473 0.5922 0.8209; 0.2824 0.5426 0.8206; 0.0763 0.8506 0.8175; 0.1321 0.0327 0.8083; 0.7933 0.5023 0.8043; 0.6215 0.2804 0.8012; 0.3483 0.2567 0.7876; 0.7910 0.7854 0.7824; 0.7306 0.9217 0.1939; 0.0638 0.0828 0.1938; 0.6076 0.4608 0.1898; 0.4364 0.7787 0.1871; 0.8528 0.5078 0.1849; 0.0688 0.5145 0.1839; 0.4677 0.3646 0.1821; 0.0834 0.7917 0.1690", "Zr": "0.0165 0.9389 0.7504; 0.0064 0.4163 0.7474; 0.4990 0.4785 0.7462; 0.4836 0.9585 0.7404; 0.6836 0.6157 0.6771; 0.6674 0.1133 0.6765; 0.1635 0.1590 0.6726; 0.1496 0.6500 0.6714; 0.3412 0.3042 0.6051; 0.3284 0.7956 0.6036; 0.8214 0.8440 0.6017; 0.8091 0.3345 0.5988; 0.9995 0.9883 0.5332; 0.9882 0.4809 0.5316; 0.4807 0.5290 0.5292; 0.4687 0.0194 0.5268; 0.6587 0.6736 0.4609; 0.6477 0.1657 0.4594; 0.1398 0.2140 0.4573; 0.1277 0.7049 0.4548; 0.3180 0.3590 0.3890; 0.3059 0.8525 0.3873; 0.7999 0.8995 0.3851; 0.7878 0.3887 0.3826; 0.9745 0.0429 0.3158; 0.9643 0.5390 0.3157; 0.4568 0.5855 0.3133; 0.4456 0.0758 0.3108; 0.6357 0.7297 0.2452; 0.6242 0.2272 0.2434; 0.1180 0.2798 0.2421; 0.1148 0.7483 0.2353"}}, "notes_on_the_results": {"doubts": ["By formal charges, the crystal's polarisation and any moved ions leave over 11 μC/cm² on each face. So its energy and stress include those of the field and the changed polarisation throughout it, and aren't its faces' own.", "Some of its molecules are on no cation, and can turn at little cost, so its levels and the vacuum's step are those of just one of many nearly tied arrangements."]}, "run_times": ["a crystal's r²SCAN+rVV10 relaxation in VASP, with steps from PET-MAD, 10 runs (12 to 24 atoms): 274 to 1,537 s each on 16 vCPUs (AMD EPYC, Intel Xeon).", "a search of the faces with the learned potential PET-MAD, 5 runs (96 to 120 atoms): 288 to 1,557 s each on 16 vCPUs (AMD EPYC, Intel Xeon).", "a film's r²SCAN+rVV10 relaxation in VASP, with steps from PET-MAD, 12 runs (96 to 120 atoms): 1,944 to 4,549 s each on 32 vCPUs (AMD EPYC, Intel Xeon).", "relaxations with the learned potential PET-MAD, 3 runs (96 to 120 atoms): 52 to 59 s each on 8 vCPUs (AMD EPYC, Intel Xeon).", "a film's single points in VASP, in r²SCAN+rVV10, r²SCAN, PBEsol and the LDA, with Bader's charges by critic2, 2 runs (96 to 120 atoms): 1,956 to 3,077 s each on 32 vCPUs (AMD EPYC).", "a film's one-shot HSE06 single point in VASP, after one in r²SCAN+rVV10, 2 runs (96 to 120 atoms): 1,969 to 6,437 s each on 32 vCPUs (Intel Xeon).", "a crystal's single points in VASP, in r²SCAN+rVV10, r²SCAN, PBEsol and the LDA, with Bader's charges by critic2 (12 atoms): 209 s on 8 vCPUs (Intel Xeon).", "a crystal's one-shot HSE06 single point in VASP, after one in r²SCAN+rVV10, 3 runs (12 atoms): 171 to 297 s each on 8 vCPUs (AMD EPYC).", "a crystal's single points in VASP, in r²SCAN+rVV10, r²SCAN, PBEsol and the LDA, with Bader's charges by critic2, 2 runs (12 atoms): 179 to 240 s each on 16 vCPUs (AMD EPYC).", "a crystal's r²SCAN+rVV10 relaxation in VASP, with steps from PET-MAD, 2 runs (12 atoms): 330 to 446 s each on 8 vCPUs (Intel Xeon).", "a molecule's r²SCAN+rVV10 relaxation in VASP, and its single points in the other functionals (3 atoms): 457 s on 16 vCPUs (AMD EPYC)."]}